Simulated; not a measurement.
{"formula": "Ba2SrMoO6", "space_group": "P2_1/c", "property": "elastic stiffness", "method": {"name": "r²SCAN, from the stresses under strains of about 1% with the atoms relaxed, at 0 K", "program": "dft", "known_error": "In our tests of r²SCAN on semiconductors and insulators without moments, the bulk modulus was typically 6% from the measured one (167 crystals), and the shear modulus 4%, mostly too high (57)."}, "notes": ["The constants are the independent ones, in Voigt's notation, with x along a and y in the plane of a and b.", "The first three moduli are a polycrystal's, as Hill's means of Reuss's and Voigt's bounds, and they give the sound speeds and the Debye temperature. The hydrostatic bulk modulus is a single crystal's, in the limit of zero pressure. The minimum conductivity is Cahill's estimate of what vibrations alone would carry in the same solid fully disordered, at high temperature, and isn't the crystal's.", "An elastically stable crystal can still have unstable vibrations.", "The remaining notes are on the crystal's structure and ground state.", "The gap in r²SCAN is typically 20 to 30% too narrow, by our tests."], "structure": {"cell": {"a": 6.102, "b": 6.048, "c": 10.448, "beta": 125.04}, "sites": [["Ba", "4e", 0.2572, 0.0186, 0.7512], ["Sr", "2a", 0, 0, 0], ["Mo", "2d", 0.5, 0, 0.5], ["O", "4e", 0.2116, 0.0118, 0.2812], ["O", "4e", 0.298, 0.7023, 0.0367], ["O", "4e", 0.343, 0.2446, 0.5393]], "relaxed_in": "r²SCAN", "starting_structure": "a calculated one from the Alexandria database"}, "values": {"bulk_modulus_GPa": 111, "shear_modulus_GPa": 37.3, "young_modulus_GPa": 101, "poisson_ratio": 0.35, "elastically_stable": true, "elastic_constants_GPa": {"C11": 170, "C12": 107, "C13": 83.3, "C22": 161, "C23": 54.9, "C33": 189, "C44": 27.9, "C55": 35.3, "C66": 45.7, "C15": -9.2, "C25": 10.6, "C35": -2.9, "C46": 4.3}, "density_g_per_cm3": 5.83, "hydrostatic_bulk_modulus_GPa": 111, "bulk_modulus_bounds_GPa": [111, 112], "shear_modulus_bounds_GPa": [34.4, 40.2], "universal_anisotropy_index": 0.85, "bulk_over_shear_modulus": 2.99, "young_moduli_along_x_y_z_GPa": [80.3, 86.4, 148], "linear_compressibilities_along_x_y_z_per_TPa": [1.73, 3.94, 3.37], "longitudinal_sound_speed_km_per_s": 5.26, "transverse_sound_speed_km_per_s": 2.53, "mean_sound_speed_km_per_s": 2.84, "debye_temperature_K": 337, "minimum_lattice_thermal_conductivity_W_per_m_K": 0.91}, "ground_state": {"method": "r²SCAN", "program": "dft", "energy_above_hull_meV_per_atom": 0, "magnetic_order": "none"}, "run_times": {"this_property": ["r²SCAN relaxation in a fixed cell for the elastic constants, 8 runs (20 atoms, 75 k-points): from 12 s (4 steps) to 40 s (5 steps) on 16 vCPUs, summing to 3.1 min.", "r²SCAN relaxation in a fixed cell for the elastic constants (20 atoms, 75 k-points, 4 steps): 33 s on 4 vCPUs (Intel Xeon 6975P-C).", "Together these used 52 vCPU-minutes."]}}